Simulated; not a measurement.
{"formula": "Fe2TaGe", "space_group": "Fm-3m", "property": "magnetocrystalline anisotropy and orbital moments", "method": {"name": "r²SCAN with spin–orbit coupling, in the projected form, by second variation, summed by tetrahedra", "program": "dft", "known_error": "On 20 ferromagnetic metals in our tests, given their measured structures and orders, it had the measured easy direction for 16 and the anisotropy constant within a factor of two for 10, but another order can reverse its sign. r²SCAN has no unique form for spins that can tilt. On 60 random magnets with small cells, in the DFT code but with smearing, older PAW data and coarser k-meshes, the spin–orbit part in its multicollinear form, which we trust less, differed from the projected form's by a median of 21%, and had the other sign for 6. In the projected form, second variation came within 10% of self-consistent runs for 56 of the 58 of those that had both."}, "notes": ["With so heavy an element, second variation can be a third off a self-consistent result.", "The anisotropy is for 0 K, and includes the dipolar energy. We haven't tested the orbital moments against measurements.", "The remaining notes are on the crystal's structure and ground state.", "r²SCAN puts the magnetic metals Cr, Fe and Co too low in energy beside many of their compounds, so one that has been made can seem unstable, most of all where that element is among its competing phases.", "r²SCAN can give a metal moments that are too large, or that the real one lacks, and can choose the wrong order."], "caution": "The crystal's structure or ground state is in some doubt; see the notes after the results.", "values": {"anisotropy_constant_MJ_per_m3": -1.48, "anisotropy_energy_meV_per_magnetic_atom": -0.24, "easy_plane_at_right_angles_to": "c", "direction_is_clear_of_the_k_point_error": true, "orbital_moments_μB": {"spins along c": {"Fe": 0.056}, "spins along a": {"Fe": 0.043}}}, "structure": {"cell": {"a": 5.929}, "sites": [["Fe", "8c", 0.25, 0.25, 0.25], ["Ta", "4a", 0, 0, 0], ["Ge", "4b", 0.5, 0.5, 0.5]], "relaxed_in": "r²SCAN", "starting_structure": "a calculated one from the Open Quantum Materials Database"}, "ground_state": {"method": "r²SCAN", "program": "dft", "energy_above_hull_meV_per_atom": 108, "magnetic_order": "antiferromagnetic"}, "notes_on_the_results": {"notes": ["In the calculated order, spins are opposed in 1/3 of the Fe–Fe pairs at 2.96 Å and in 2/3 at 4.19 Å. The real crystal's pattern can be another.", "Spin–orbit coupling is added to the collinear state by second variation. In r²SCAN the spin moments within atomic spheres are Fe ±1.60 μB.", "The spins lie in the plane at right angles to c. Along c they cost 0.241 meV per magnetic atom more, so K = −1.48 MJ/m³, to within about 0.10 from the k-points and how they are summed. The order has less symmetry than the crystal, and this is for the domain whose spins are reversed by the shortest step along [011] and kept by that along [110].", "In meV per magnetic atom, the energy along a less that along c is made of −0.204 from spin–orbit coupling in second variation with smearing, −0.007 from removing the smearing and −0.031 from the dipolar fields between the atoms (without a sample's shape). Half the change in each element's spin–orbit energy is Fe −0.110, Ta −0.120, Ge +0.039. That splits what two elements cause together equally between them, and would add up to the first part if second order were exact.", "Orbital moments are means over a site's atoms, projected on orthogonalised (Löwdin) atomic orbitals, in second variation, and positive where parallel to the atom's spin.", "The dipolar part is summed over the spin density of the run without spin–orbit coupling. It leaves out each atom's field on itself, taking an atom to be all the points that lie nearest to it. With touching spheres as the atoms, it would be −0.029 meV per magnetic atom, in place of −0.031.", "In its projected form, r²SCAN sees the spin density only along the direction that is being tested, so a tilt of the spins away from that direction has no exchange field.", "The finest k-mesh has 3,456 points. The directions' energies are summed on it by tetrahedra, which have no smearing but converge more slowly with the k-mesh. The density, the spin and orbital moments and the elements' shares have a Gaussian smearing of 0.1 eV. The PAW data and the cutoff, of 561 eV, are the defaults of the DFT code.", "The remaining notes are on the crystal's structure and ground state.", "In its magnetic order, a distortion strains the crystal by up to 2.7%, which is averaged out in the structure that is given."]}, "run_times": {"this_property": ["r²SCAN single point (8 atoms, 432 k-points, spin-polarised): 24 s on 4 vCPUs (Intel Xeon).", "NumPy and SciPy, dipolar sum over the spin density: 4 s on 4 vCPUs (Intel Xeon).", "r²SCAN single point with force-theorem magnetic anisotropy, continued from the converged state (8 atoms, 432 k-points, 3,456-point k-mesh for the non-self-consistent bands, spin-polarised): 2.9 min on 4 vCPUs (Intel Xeon).", "Together these used 14 vCPU-minutes."]}}